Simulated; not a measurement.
{"step": "Mo(C6H6)2* + O* → Mo(cyclo[CCHCHCHCHCH])(C6H6)* + OH*", "covered_by": "O*, 18 in the cell, or 10.8 a nm²", "abbreviations": {"C6H6": "benzene, C6H6"}, "face": "Mo(321)", "about": "Part of a network of reactions for the thermal atomic layer deposition of Mo on itself. The slab was cut from the crystal at rev-vdW-DF2's lattice (a = 3.149 Å), and is 8.2 Å thick, with its lowest 45% of atoms held. It has narrow (110) terraces, between close-packed steps. In rev-vdW-DF2's tests of this slab with Cl, CO and an adatom, a finer k-mesh than the energies' moved an energy of adsorption by up to 0.02 eV (0.9%), a wider cell (where the site was the same) by 0.010 eV (0.5%), and more held layers by 0.007 eV (0.4%), where the percentages are of those energies' mean size.", "method": "Plane-wave PAW DFT in our DFT code. rev-vdW-DF2 made the structures and vibrations, from starts that learned potentials proposed, and r²SCAN+rVV10, optB88-vdW and RPBE are single points on those structures. optB88-vdW is close kin to rev-vdW-DF2, so their agreement shows little. RPBE has no dispersion, so it binds large fragments too weakly, to the slab and to each other. A star marks what is adsorbed. Energies are electronic, with no zero-point energy unless they say so. PET-MAD ran with D3 dispersion. The slab is Mo99, with its lowest 45 atoms held, in a cell of 1.67 nm² by 30 Å, with a dipole correction. Its k-mesh is 2×2 shifted for structures and 2×2 shifted for energies, which are extrapolated from a Gaussian smearing of 0.2 eV. Each energy had a search for lower electronic states. rev-vdW-DF2's also tested for a magnet, and the other methods have spin only where it found one. In a bond or a structure the slab's atoms are marked (s) and the layer's (l), and z is from the slab's highest atom under the layer alone. Atoms count as bonded within 1.22 times the sum of their covalent radii plus 0.1 Å, and hollows of different stacking aren't told apart. Wavenumbers are with the slab held still, so by the reduced mass the stretch of a bond to one of its atoms is too low, by up to about half where that atom is much the lighter. The layer is held still too, so the stretch of a heavy atom's bond to one of its light atoms can be several times too low. The layer's copies are spectators, and whatever the equation names is added to them. Every structure has that same count, which stay whole on the slab but are arranged anew, and its energy is taken against the layer alone, as its own search arranged it, which needn't be the lowest way. What is added can squeeze the spectators into the rest of a small cell, which can cost more than on a wide face at this coverage. Only a metal atom that is added, bare or in a complex, may bond to spectators, and not if one of its ligands is their like. Any other bond to one counts as another species, and so as another step. Whether such a layer would form, or last at a process's temperature, isn't tested here. Each reactant and product is at its lowest found, in a cell of its own with the whole layer. But Mo(C6H6)2* was sought by landing the free molecule, so a lower form may lie behind a barrier. A path may pass through such a form, and the values still count from the given one.", "the_layer_alone_in_rev-vdW-DF2": {"copies_by_their_bonds": {"O to 3 Mo": 18}}, "search": "The learned potential PET-MAD began 18 scans and 40 guesses with the bonds half made, tried tops in 64 further arrangements of the spectators, and refined the lowest. A further search put DFT's top on the clean face among the spectators. DFT tried only the lowest few paths, and a lower one may exist. Moves between sites, of the spectators too, are taken to be faster than the step.", "known_errors": ["Against 15 barriers of small molecules on Ru, Rh, Ir and NiAl, derived from measurements (three are those of functionals that match molecular beams, one of them RPBE), the mean absolute error was 0.41 eV (46% of the mean size) in rev-vdW-DF2, 0.50 (55%) in r²SCAN+rVV10, 0.35 (39%) in optB88-vdW and 0.16 (18%) in RPBE. On average rev-vdW-DF2 put the 7 from the gas 0.56 eV (77%) too low, the 5 splittings on the surface 0.29 eV (31%) too low and the 3 recombinations 0.28 eV (22%) too high. In rev-vdW-DF2, 29 differences between them of over 0.2 eV (0.87 on average) were 58% off, and 86% had the right sign. So rev-vdW-DF2 missed our pass mark (0.2 eV and 25%, with differences under 50% off and 85% right in sign). RPBE met it. Trends between faces are barely tested. No measured case had a halogen, a precursor or a large ligand, or was on Mo or a silicide.", "In all 26 whole reactions that were checked against tabulated enthalpies (of metal halides, carbonyls and RuO₄), all four methods put the way from the gaseous precursor to the film too far uphill, by a mean 1.6 to 1.9 eV a molecule (47% to 57% of the mean size). Their spread doesn't show this error, and how it's shared among the steps is unknown.", "That check is of clean faces. Among spectators only two values were checked, water's binding among O on Ru and CO's barrier to burning among O on Rh (with 0.44 of a layer, against the measured 0.5), and the mean absolute error was 0.18 eV (20% of the mean size) in rev-vdW-DF2, 0.33 (37%) in r²SCAN+rVV10, 0.18 (21%) in optB88-vdW and 0.27 (30%) in RPBE. These are too few for a pass.", "A lower arrangement may exist. A fragment that is no step's reactant has seldom had such a start.", "Of 161 random states and tops on covered faces, a search twice as long from another seed found one lower by over 0.1 eV for 29 (18%), by 1.12 eV at most, and only a higher one for 25. It found one for 1 of the 2 that had none.", "In 14 random cases with no spin in the narrower cells, VASP's r²SCAN+rVV10 gave the saddles' heights over their two ends within 0.008 eV of this program's on average (1.0% of their mean size), and 0.04 eV at worst."], "outcome": "The top is a saddle that was converged on DFT's forces, with a negative curvature along its mode. DFT relaxations from its two sides gave the structures before and after it. Those could stop at 0.05 eV/Å, so either may be a shelf and no true minimum.", "top_above_the_reactants_eV": {"covered": {"rev-vdW-DF2": 2.38, "r²SCAN+rVV10": 2.3, "optB88-vdW": 2.6, "RPBE": 3.79, "range": "1.49 eV, 54% of their mean size (0.30 eV without RPBE)"}, "clean": {"rev-vdW-DF2": 1.48, "r²SCAN+rVV10": 1.55, "optB88-vdW": 1.69, "RPBE": 1.99}}, "rise_of_the_top_from_the_clean_face_eV": {"rev-vdW-DF2": 5.36, "r²SCAN+rVV10": 5.63, "optB88-vdW": 4.81, "RPBE": 4.88, "range": "0.82 eV, 16% of their mean size (0.82 eV without RPBE)", "signs": "agree"}, "rates": {"about": "By transition-state theory, at kT/h over the highest in free energy of the top and the two sides, with no tunnelling, diffusion or count of equivalent paths. Where two fragments meet, a constant is per site, and is to be multiplied by both coverages. The adsorbate's atoms vibrate harmonically on a rigid slab, with imaginary modes and those under 50 cm⁻¹ raised to that, which understates the entropy of what is loosely bound. They leave out the layer's own vibrations and the entropy of its arrangements. The products apart have no energy here, so no rise to them is counted.", "°C": [200, 300, 400], "forward": {"rev-vdW-DF2_zero_point_change_to_the_top_eV": -0.16, "rev-vdW-DF2_prefactor_over_the_top_at_300_°C_per_s": "3.4e+11", "log10_rate_constant_per_s": {"rev-vdW-DF2": [-12.2, -8.0, -5.0], "r²SCAN+rVV10": [-11.3, -7.3, -4.5], "optB88-vdW": [-14.5, -9.9, -6.6], "RPBE": [-27.1, -20.3, -15.6], "range": [15.8, 13.0, 11.1], "range_without_RPBE": [3.2, 2.6, 2.1]}}}, "in_rev-vdW-DF2": {"apart": {"Mo(C6H6)2*": "no bond to the slab", "O*": "O to 3 Mo"}, "along_the_path": {"before": {"eV_against_the_top_on_the_structures_mesh": -0.76, "parting_C2–H3_Å": 1.14, "forming_H3–O26_Å": 2.24, "bonded": "Mo to 4 Mo; H to 1 Mo; O to 3 Mo; Mo to a spectator's O"}, "top": {"eV_against_the_top_on_the_structures_mesh": 0.0, "parting_C2–H3_Å": 1.44, "forming_H3–O26_Å": 1.18, "bonded": "Mo to 3 Mo; C to 1 Mo; O to 3 Mo; Mo to a spectator's O"}, "after": {"eV_against_the_top_on_the_structures_mesh": -0.13, "parting_C2–H3_Å": 1.89, "forming_H3–O26_Å": 1.01, "bonded": "Mo to 3 Mo; C to 1 Mo; O to 3 Mo; Mo to a spectator's O"}}, "at_the_top": {"bonds_to_the_slab_Å": {"Mo1–Mo(s)": [2.64, 3.02, 3.02], "C2–Mo(s)": [2.33], "O26–Mo(s)": [2.02, 2.05, 2.16]}, "own_bonds_Å": {"Mo1–C2": 2.25, "Mo1–C4": 2.36, "C2–C4": 1.47, "C4–C6": 1.43, "C6–C8": 1.37, "C8–C10": 1.43, "C2–C12": 1.45, "C10–C12": 1.37, "Mo1–C14": 2.31, "Mo1–C16": 2.33, "C14–C16": 1.42, "Mo1–C18": 2.31, "C16–C18": 1.43, "Mo1–C20": 2.34, "C18–C20": 1.42, "Mo1–C22": 2.31, "C20–C22": 1.41, "Mo1–C24": 2.31, "C14–C24": 1.41, "C22–C24": 1.43, "H3–O26": 1.18}, "bader_charge_e": -0.38, "bader_charges_e": {"Mo1": 1.07, "C2": -0.54, "C4": -0.16, "C6": -0.02, "C8": -0.03, "C10": -0.04, "C12": 0.01, "C14": -0.09, "C16": -0.11, "C18": -0.14, "C20": -0.1, "C22": -0.11, "C24": -0.11, "O26": -1.15}, "work_function_eV": {"the_layer_alone": 5.27, "with_it": 4.17}, "wavenumbers_cm-1": "1027i 66 70 79 92 126 133 159 165 195 207 222 308 310 327 340 351 403 419 426 460 500 581 583 591 598 612 620 699 731 779 800 828 835 861 898 919 926 943 944 947 961 964 979 983 998 1003 1006 1042 1100 1121 1126 1131 1143 1176 1227 1309 1325 1373 1386 1420 1421 1430 1457 1484 1493 1570 3021 3066 3072 3088 3091 3092 3101 3108 3118 3125 3129", "to_the_nearest_spectators_Å": ["Mo1–O(l) 2.18", "H5–O(l) 2.35", "H19–O(l) 2.43"], "structure_Å": "Mo1 0.00 0.00 1.96; C2 0.39 -2.17 1.51; H3 1.30 -2.84 0.62; C4 1.57 -1.73 2.26; H5 2.37 -1.21 1.72; C6 1.99 -2.40 3.45; H7 2.96 -2.14 3.88; C8 1.23 -3.42 3.98; H9 1.58 -3.97 4.85; C10 -0.02 -3.75 3.38; H11 -0.65 -4.52 3.84; C12 -0.42 -3.15 2.22; H13 -1.38 -3.44 1.79; C14 0.30 1.71 3.49; H15 1.08 2.47 3.42; C16 -0.94 1.94 2.84; H17 -1.14 2.88 2.33; C18 -1.93 0.90 2.84; H19 -2.90 1.09 2.37; C20 -1.70 -0.32 3.53; H21 -2.45 -1.11 3.51; C22 -0.46 -0.52 4.16; H23 -0.24 -1.48 4.62; C24 0.56 0.49 4.15; H25 1.52 0.30 4.62; O26 2.19 -3.53 0.28; Mo(s) -0.12 -1.49 -0.66; Mo(s) -0.10 1.52 -0.19; Mo(s) -2.25 0.00 -0.04; Mo(s) 1.79 -3.06 -1.78; Mo(s) 1.71 -5.46 -0.06; Mo(s) 4.14 -3.96 -0.18; O(l) 1.60 0.98 0.86; O(l) 3.81 -0.53 -0.01; O(l) -4.17 0.36 0.42"}}, "notes": ["Mo(C6H6)2* is bound differently on the clean face (Mo to 6 Mo; C to 2 Mo (×4); C to 1 Mo (×5)), so the two faces' values are of unlike states.", "Some of the clean face's values are from a cell of another width.", "The two faces' tops are bound in unlike ways, so their difference includes a change of path."], "doubts": ["Some of these results are doubtful; see the notes after them."], "notes_on_the_results": {"doubts": ["Mo(C6H6)2* has no bond to the surface, but a Bader charge of +0.54 e in rev-vdW-DF2. The energy of such a transfer of charge depends on the cell's area, and these functionals tend to overstate it.", "In rev-vdW-DF2 1 of 5 starts of Mo(C6H6)2* didn't stay as they were. The lowest of those became Mo(C6H6)* + C6H6*, 3.39 eV above the given state, which may be short-lived.", "On PET-MAD 7 of 56 starts of Mo(C6H6)2* broke up, so it may split where it reaches the slab, as most of those starts put it in a ready hole in the layer. Its state is only the lowest that stayed whole.", "Mo(C6H6)2* on the clean face has a ring that lies on the slab, and holds its Mo by only one carbon, so it's well on the way to splitting."]}, "run_times": ["a search for a fragment's layers with the learned potential PET-MAD (139 atoms): 3,742 s on 16 vCPUs (AMD EPYC).", "anneals by molecular dynamics, and relaxations with a learned potential, and not DFT (117 atoms): 138 s on one shared H100.", "relaxations with a learned potential, and not DFT (117 atoms): 1 s on one shared H100.", "rev-vdW-DF2 relaxation of a slab in our DFT code, 4 runs (117 atoms): 170 to 453 s each on 16 vCPUs (AMD EPYC, Intel Xeon).", "rev-vdW-DF2 single point on a slab in our DFT code, with a search for lower electronic states, 4 runs (117 to 143 atoms): 96 to 1,150 s each on 16 vCPUs (AMD EPYC, Intel Xeon).", "a search for a fragment's poses with the learned potential PET-MAD (124 atoms): 1,890 s on 16 vCPUs (AMD EPYC).", "a search for a step's saddles with the learned potential PET-MAD, 3 runs (125 to 143 atoms): 2,698 to 4,700 s each on 16 vCPUs (AMD EPYC, Intel Xeon).", "a search for a fragment's poses among spectators with the learned potential PET-MAD (142 atoms): 2,407 s on 16 vCPUs (Intel Xeon).", "rev-vdW-DF2 search for a saddle and its ends in our DFT code, with the learned potential PET-MAD choosing the steps, 3 runs (143 atoms): 832 to 13,509 s each on 16 vCPUs (AMD EPYC, Intel Xeon).", "r²SCAN+rVV10 single point on a slab in our DFT code, with a search for lower electronic states, 2 runs (117 to 143 atoms): 433 to 763 s each on 16 vCPUs (AMD EPYC, Intel Xeon).", "optB88-vdW single point on a slab in our DFT code, with a search for lower electronic states, 2 runs (117 to 143 atoms): 104 to 202 s each on 16 vCPUs (Intel Xeon).", "RPBE single point on a slab in our DFT code, with a search for lower electronic states, 2 runs (117 to 143 atoms): 64 to 81 s each on 16 vCPUs (AMD EPYC, Intel Xeon).", "rev-vdW-DF2 force constants of an adsorbate by finite differences in our DFT code, 5 runs (143 atoms): 1,573 to 4,536 s each on 16 vCPUs (AMD EPYC, Intel Xeon)."]}